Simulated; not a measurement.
{"formula": "InAs", "space_group": "F-43m", "property": "relaxed structure and ground state", "method": {"name": "LDA", "program": "dft", "in_general": "The crystal is relaxed with density functional theory in a plane-wave PAW code, using LDA, the local density approximation, with spin. DFT starts from a learned potential's guess (PET-MAD or PET-OMat) where that lies near the starting structure, and from the starting structure too where the guess goes far. A few collinear magnetic orders are tried wherever a moment survives, and the relaxation keeps the starting symmetry unless such an order lowers it. All this is at 0 K, for perfectly ordered crystals, without zero-point energy, spin–orbit coupling, a Hubbard U or long-range dispersion forces.", "caveats": ["Its PAW files were made for PBE, and in tests two programs' LDA formation energies typically differed by 0.01 eV per atom, and by 0.02 in oxides."]}, "structure": {"cell": {"a": 6.026}, "sites": [["In", "4a", 0, 0, 0], ["As", "4c", 0.25, 0.25, 0.25]], "relaxed_in": "LDA", "starting_structure": "a measured one from the Crystallography Open Database", "before_relaxation": {"space_group": "F-43m", "cell": {"a": 6.048}, "sites": [["In", "4a", 0, 0, 0], ["As", "4c", 0.25, 0.25, 0.25]]}}, "values": {"volume_Å3_per_atom": 27.35, "density_g_per_cm3": 5.76, "formation_energy_eV_per_atom": -0.205, "band_gap_eV": 0.0, "magnetic_order": "none"}, "measured": ["Measured at an unlisted temperature: a = 6.048 Å (Iandelli, Gazzetta Chimica Italiana 71, 58, 1941; COD 1537448). Cells that old were often given in kX units, and so may be 0.2% too short. The relaxed volume is 1.1% smaller."], "notes_on_the_results": {"notes": ["Relaxed InAs: space group F-43m, 2 atoms in the primitive cell, 27.35 Å³ per atom, 5.76 g/cm³", "Neighbours: In has 4 As at 2.61 Å [InAs₄ tetrahedron]. As has 4 In at 2.61 Å.", "Formation energy: −0.205 eV per atom, from tetragonal In (space group I4/mmm) and grey As (space group R-3m).", "Magnetism: no moments survive from a start with parallel spins.", "Band gap (LDA): none, or under 0.05 eV, as the valence and conduction bands touch or nearly do. The density of states at the Fermi level, averaged over about 0.1 eV, is under 0.02 per eV per atom."]}, "run_times": {"this_calculation": ["The learned potential PET-MAD, first guess at the structure, which DFT may not use (2 atoms): 10 s on 4 vCPUs (AMD EPYC).", "LDA single point, 3 runs (2 atoms): from 2 s (6×6×6 k-mesh, spin-polarised) to 3 s (1,024 k-points, spin-polarised, light settings) on 4 vCPUs (Intel Xeon), summing to 7 s.", "LDA relaxation, 2 runs (2 atoms): 22 s (12×12×12 k-mesh, 4 steps) and 40 s (16×16×16 k-mesh, 3 steps) on 4 vCPUs (Intel Xeon).", "LDA single point with band energies, 3 runs (2 atoms, 9×9×9 k-mesh): from 2 s (bands at 2 k-points) to 16 s (bands at 413 k-points) on 4 vCPUs (Intel Xeon), summing to 28 s.", "Together these used 7.1 vCPU-minutes."]}}